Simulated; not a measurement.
{"formula": "Cd2ZnTe2Se", "space_group": "Cmc2_1", "property": "Seebeck coefficient against doping and temperature", "of": {"carriers": "electrons"}, "method": {"name": "Boltzmann equation at a constant relaxation time, on r²SCAN's bands with spin–orbit coupling and without rVV10", "program": "The DFT code and BoltzTraP2 26.3.1", "known_error": "In our only tests with gaps over 1 eV in r²SCAN, on three oxides and TiCoSb, whose gaps reach 2.2 eV, it fell short of all 14 measured coefficients, typically by a third."}, "notes": ["BoltzTraP2 interpolated the bands from 122 k-points that symmetry leaves distinct, and misses further points near the edges by about 1 meV.", "Each mass is that of one parabolic band with as many electrons and the same conductivity or Seebeck coefficient.", "The values without an axis are for grains of all orientations side by side.", "While one sign of carrier conducts, the coefficient depends on how the relaxation time changes with energy, and not on its length. The second set of values has scattering in proportion to the density of states, which in doped crystals missed measurements by more, nearly always falling short, and sometimes had the wrong sign.", "The highest power factor is sought among the dopings of 10¹⁷ to 10²¹ per cm³ that give the coefficient the carriers' own sign, and leave the Fermi level within 0.5 eV of the gap.", "Doping only moves the Fermi level in the static crystal's bands, which is crude at 10²¹ per cm³. Phonon drag and polarons are left out, and whether the crystal can be so doped or so heated isn't calculated.", "The remaining notes are on the crystal's structure and ground state.", "The gap in r²SCAN+rVV10 is typically 20 to 30% too narrow, by our tests.", "With spin–orbit coupling a gap in r²SCAN+rVV10 is usually too narrow, so it needn't be nearer the real one than the gap without."], "caution": "Some of these results are doubtful; see the notes after them.", "values": {"net_doping_per_cm3": [1e+18, 1e+19, 1e+20, 1e+21], "seebeck_coefficient_microvolt_per_K": {"300 K": [-209, -69, null, null], "600 K": [-298, -127, null, null], "900 K": [-355, -174, null, null]}, "seebeck_coefficient_with_scattering_by_density_of_states_microvolt_per_K": {"300 K": [-159, -36, null, null], "600 K": [-240, -77, null, null], "900 K": [-292, -113, null, null]}, "seebeck_coefficient_by_axis_microvolt_per_K": {"a": {"300 K": [-208, -69, null, null], "600 K": [-297, -127, null, null], "900 K": [-354, -173, null, null]}, "b": {"300 K": [-208, -69, null, null], "600 K": [-298, -127, null, null], "900 K": [-355, -174, null, null]}, "c": {"300 K": [-209, -69, null, null], "600 K": [-299, -128, null, null], "900 K": [-356, -175, null, null]}}, "conductivity_over_relaxation_time_1e18_per_ohm_m_s": {"300 K": [0.25, 2.2, null, null], "600 K": [0.23, 2.1, null, null], "900 K": [0.21, 2.0, null, null]}, "conductivity_over_relaxation_time_by_axis_1e18_per_ohm_m_s": {"a": {"300 K": [0.25, 2.2, null, null], "600 K": [0.23, 2.0, null, null], "900 K": [0.21, 1.9, null, null]}, "b": {"300 K": [0.24, 2.1, null, null], "600 K": [0.22, 2.0, null, null], "900 K": [0.2, 1.9, null, null]}, "c": {"300 K": [0.27, 2.4, null, null], "600 K": [0.25, 2.3, null, null], "900 K": [0.23, 2.1, null, null]}}, "undoped_seebeck_coefficient_microvolt_per_K": {"600 K": -754, "900 K": -508}, "undoped_seebeck_coefficient_with_scattering_by_density_of_states_microvolt_per_K": {"600 K": -983, "900 K": -657}, "undoped_seebeck_coefficient_by_axis_microvolt_per_K": {"a": {"600 K": -658, "900 K": -471}, "b": {"600 K": -750, "900 K": -497}, "c": {"600 K": -852, "900 K": -553}}, "undoped_conductivity_over_relaxation_time_1e18_per_ohm_m_s": {"600 K": 3.5e-05, "900 K": 0.003}, "undoped_conductivity_over_relaxation_time_by_axis_1e18_per_ohm_m_s": {"a": {"600 K": 3.6e-05, "900 K": 0.003}, "b": {"600 K": 3.4e-05, "900 K": 0.0029}, "c": {"600 K": 3.6e-05, "900 K": 0.0031}}, "undoped_carriers_of_each_sign_per_cm3": {"600 K": 130000000000000.0, "900 K": 1.2e+16}, "fermi_level_above_the_conduction_band_bottom_eV": {"300 K": [0.01, 0.15, null, null], "600 K": [-0.04, 0.13, null, null], "900 K": [-0.12, 0.1, null, null]}, "conductivity_mass_in_electron_masses": {"300 K": [0.11, 0.13, null, null], "600 K": [0.12, 0.13, null, null], "900 K": [0.13, 0.14, null, null]}, "seebeck_mass_in_electron_masses": {"300 K": [0.1, 0.11, null, null], "600 K": [0.11, 0.11, null, null], "900 K": [0.11, 0.12, null, null]}, "highest_power_factor_over_relaxation_time_1e10_W_per_m_K2_s": {"300 K": 1.3, "600 K": 3.4, "900 K": 6.3}, "doping_at_that_power_factor_per_cm3": {"300 K": 3e+18, "600 K": 9e+18, "900 K": 2e+19}, "seebeck_coefficient_at_that_power_factor_microvolt_per_K": {"300 K": -132, "600 K": -137, "900 K": -132}, "gap_of_these_bands_eV": 1.16}, "structure": {"cell": {"a": 13.283, "b": 7.594, "c": 7.158}, "sites": [["Cd", "8b", 0.1564, 0.1779, 0], ["Zn", "4a", 0, 0.3558, 0.4768], ["Te", "8b", 0.1562, 0.1794, 0.6063], ["Se", "4a", 0, 0.3562, 0.1321]], "relaxed_in": "r²SCAN+rVV10", "starting_structure": "a calculated one from the Alexandria database"}, "ground_state": {"method": "r²SCAN+rVV10", "program": "dft", "energy_above_hull_meV_per_atom": 30, "magnetic_order": "none"}, "notes_on_the_results": {"notes": ["The bands have a gap of 1.16 eV, against a gap of 1.36 eV without spin–orbit coupling.", "Within 0.3 eV of their bottom, the conduction bands have minima at Γ (one valley).", "The undoped values hang on the gap, and the coefficient above all on the assumption that electrons and holes have the same relaxation time. At 600 and 900 K they hold only for a perfect crystal, since a real one's defects can outnumber so few carriers. At 600 K the coefficient can be tens of μV/K off, since the sums count no state over 18 kT from the Fermi level. At 300 K the gap is too wide for the sums to give them.", "A null Seebeck coefficient at one doping is where the Fermi level would lie over 0.5 eV beyond the gap, which wasn't calculated."]}, "run_times": {"this_property": ["r²SCAN single point, 2 runs (12 atoms): 11 s (36 k-points) and 20 s (120 k-points) on 4 vCPUs (AMD EPYC 9R45).", "r²SCAN single point with band energies, 2 runs (12 atoms, 36 k-points): 37 s (bands at 4 k-points) and 43 s (bands at 51 k-points) on 4 vCPUs (Intel Xeon).", "r²SCAN+SOC single point with band energies, 4 runs (12 atoms, 36 k-points): from 31 s (bands at 31 k-points) to 54 s (bands at 54 k-points) on 16 vCPUs, summing to 2.6 min.", "BoltzTraP2, band interpolation and Boltzmann transport (12 atoms, 16 bands, 122 irreducible k-points): 7 s on 4 vCPUs (AMD EPYC).", "BoltzTraP2, band interpolation and search for valleys (12 atoms, 16 bands, 122 irreducible k-points): 6 s on 4 vCPUs (AMD EPYC).", "Together these used 51 vCPU-minutes."]}}